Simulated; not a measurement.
{"formula": "Ca4Al6O12S", "space_group": "I-43m", "property": "elastic stiffness", "method": {"name": "r²SCAN, from the stresses under strains of about 1% with the atoms relaxed, at 0 K", "program": "dft", "known_error": "In our tests of r²SCAN on semiconductors and insulators without moments, the bulk modulus was typically 6% from the measured one (167 crystals), and the shear modulus 4%, mostly too high (57)."}, "notes": ["The constants are the independent ones, in Voigt's notation.", "The first three moduli are a polycrystal's, as Hill's means of Reuss's and Voigt's bounds, and they give the sound speeds and the Debye temperature. The hydrostatic bulk modulus is a single crystal's, in the limit of zero pressure. The minimum conductivity is Cahill's estimate of what vibrations alone would carry in the same solid fully disordered, at high temperature, and isn't the crystal's.", "An elastically stable crystal can still have unstable vibrations.", "The remaining notes are on the crystal's structure and ground state.", "The gap in r²SCAN is typically 20 to 30% too narrow, by our tests."], "structure": {"cell": {"a": 9.023}, "sites": [["Ca", "8c", 0.1777, 0.1777, 0.1777], ["Al", "12d", 0.25, 0.5, 0], ["O", "24g", 0.1461, 0.1461, 0.4253], ["S", "2a", 0, 0, 0]], "relaxed_in": "r²SCAN", "starting_structure": "a calculated one from the Materials Project"}, "values": {"bulk_modulus_GPa": 95.3, "shear_modulus_GPa": 31.5, "young_modulus_GPa": 85.1, "poisson_ratio": 0.35, "elastically_stable": true, "elastic_constants_GPa": {"C11": 126, "C12": 79.9, "C44": 38.7}, "density_g_per_cm3": 2.47, "hydrostatic_bulk_modulus_GPa": 95.3, "bulk_modulus_bounds_GPa": [95.3, 95.3], "shear_modulus_bounds_GPa": [30.5, 32.5], "universal_anisotropy_index": 0.33, "bulk_over_shear_modulus": 3.03, "young_moduli_along_x_y_z_GPa": [64.2, 64.2, 64.2], "linear_compressibilities_along_x_y_z_per_TPa": [3.5, 3.5, 3.5], "longitudinal_sound_speed_km_per_s": 7.46, "transverse_sound_speed_km_per_s": 3.57, "mean_sound_speed_km_per_s": 4.01, "debye_temperature_K": 475, "minimum_lattice_thermal_conductivity_W_per_m_K": 1.3}, "ground_state": {"method": "r²SCAN", "program": "dft", "energy_above_hull_meV_per_atom": 11, "magnetic_order": "none"}, "run_times": {"this_property": ["r²SCAN relaxation in a fixed cell for the elastic constants, 3 runs (23 atoms, 4×4×4 k-mesh): from 9 s (2 steps) to 21 s (5 steps) on 16 vCPUs, summing to 49 s."]}}